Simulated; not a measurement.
{"formula": "Na3MnIn3S8", "space_group": "R-3m", "property": "magnetic ground state among collinear orders", "method": {"name": "r²SCAN", "program": "dft", "known_error": "On insulators without a U in our tests, it told rightly whether a magnet has a net moment or is an antiferromagnet in 124 of 135, missed measured ordered moments by 0.4 μB on average, and gave an order to 9 of 22 that really have none. Its competing phases and elements may have used any of our builds. Put on one zero, their energies agreed within 0.13 meV per atom in nine of ten, but about one magnetic run in fifty ended in another state."}, "notes": ["The moments are spins alone, and a site's is that within a sphere whose radius is about 0.4 of its atom's shortest bond.", "A label such as S2 counts that element's sites, in the structure's order."], "caution": "Some of these results are doubtful; see the notes after them.", "values": {"magnetic_order": "antiferromagnetic", "kind_of_order_is_decided_in_this_method": true, "net_moment_μB_per_formula_unit": 0.0, "site_moments_μB": {"Mn": [3.16, -3.16], "S2": [0.06, -0.06]}, "list_of_orders": [{"order": "the ground state's order (spins opposed in 2/3 of the Mn–Mn pairs at 7.48 Å and 1/3 at 7.98 Å)", "energy_meV_per_magnetic_atom": -2.1}, {"order": "spins opposed in 2/3 of the Mn–Mn pairs at 7.48 Å and 2/3 at 7.98 Å", "energy_meV_per_magnetic_atom": -2.1}, {"order": "spins opposed in none of the Mn–Mn pairs at 7.48 Å and all at 7.98 Å", "energy_meV_per_magnetic_atom": -1.2}, {"order": "parallel spins", "energy_meV_per_magnetic_atom": 0}]}, "structure": {"cell": {"a": 7.477, "c": 20.123}, "sites": [["Na", "9d", 0.5, 0, 0.5], ["Mn", "3a", 0, 0, 0], ["In", "9e", 0.5, 0, 0], ["S", "6c", 0, 0, 0.2603], ["S", "18h", 0.1533, 0.8467, 0.0684]], "relaxed_in": "r²SCAN", "starting_structure": "a calculated one from the Alexandria database"}, "ground_state": {"method": "r²SCAN", "program": "dft", "energy_above_hull_meV_per_atom": 35}, "notes_on_the_results": {"notes": ["By their coarse meshes of k-points, the list's energies can be several meV off.", "Spins are opposed in 2/3 of the Mn–Mn pairs at 7.48 Å and in 1/3 at 7.98 Å. The spins form alternating (101) layers, 6.2 Å apart. With its spins parallel, the net moment is 3.00 μB per formula unit, which counts the spin outside the spheres too.", "This is the lowest state found from four collinear starts. The list's distances and energies, per Mn, are from rougher runs with fewer k-points, on the structure relaxed from parallel spins. With the full k-points, and relaxed only where that promised a gain, this state lies 1.8 meV per Mn below parallel spins. Relaxing this order promised next to no gain, so its structure is the one to which the parallel start relaxed.", "Without a U, the gap in r²SCAN of a compound with moments on an open d shell can be several times too narrow."]}}